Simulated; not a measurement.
{"formula": "AgBi2SnSe5", "space_group": "Cmc2_1", "property": "relaxed structure and formation energy", "method": {"name": "r²SCAN+rVV10", "program": "dft"}, "notes": ["A learned potential took the relaxation's first steps, and DFT finished it. No distortion of lower symmetry was looked for, except any that an order of spins or orbitals brings, so the crystal may be unstable against one.", "The values with spin–orbit coupling rest on a further run, with no atom moved. All the others leave it out. In our tests on four compounds of Pb, formation energies lay 0.12 eV per atom below measured enthalpies on average without the coupling, and 0.03 below with it.", "The hull is built from a list of measured and predicted phases of these elements, in the same method. Most of those were relaxed by a learned potential and then loosely by DFT, which in a few left the potential's cell as it was.", "In our tests the cohesive energies of 22 transition metals missed by 0.4 eV per atom on average, and a compound carries its elements' errors in proportion.", "Without spin–orbit coupling, which lowers free atoms of Tl, Pb, Bi and Po, the cohesive energy is too high.", "The states at the Fermi level are averaged over about 0.1 eV.", "A label such as Bi1 counts that element's sites, in the structure's order.", "Our list of phases has no other structure of this formula, so none was compared.", "r²SCAN+rVV10 puts Cu's and Ag's filled d levels too high, so such a compound's gap is typically 0.6 to 1.1 eV too narrow, and can close."], "values": {"formation_energy_eV_per_atom": -0.312, "energy_above_hull_meV_per_atom": 90, "cohesive_energy_eV_per_atom": 3.12, "band_gap_eV": 0.0, "states_at_fermi_level_per_eV_per_atom": 0.25, "unenhanced_sommerfeld_coefficient_mJ_per_K2_per_mol_of_atoms": 0.58, "density_g_per_cm3": 7.1, "volume_Å3_per_atom": 27.03, "magnetic_order": "none", "formation_energy_with_spin_orbit_eV_per_atom": -0.26, "band_gap_with_spin_orbit_eV": 0.0, "states_at_fermi_level_with_spin_orbit_per_eV_per_atom": 0.3, "dimensions_of_bonding": 3, "is_polar": true, "nearest_neighbours_Å": {"Ag–Se": 2.56, "Sn–Se": 2.68, "Bi–Se": 2.77}, "neighbours": {"Ag": "5 Se at 2.56 to 3.10 Å [distorted AgSe₅ trigonal bipyramid]", "Bi1 and Bi2": "6 Se at 2.77 to 3.29 Å", "Sn": "6 Se at 2.68 to 3.05 Å", "Se1": "1 Ag at 2.56 Å and 4 Bi (2 at 3.00 and 2 at 3.06 Å)", "Se2": "1 Sn at 2.68 Å, 2 Bi at 2.88 Å and 1 Ag at 3.10 Å", "Se3": "2 Sn at 2.70 Å, 1 Ag at 2.83 Å and 1 Bi at 3.17 Å", "Se4": "3 Bi (2 at 2.89 and 1 at 3.29 Å) and 2 Sn at 3.05 Å", "Se5": "2 Ag at 2.67 Å, 2 Bi at 2.77 and 2.85 Å and 1 Sn at 3.00 Å"}, "shortest_distances_of_other_pairs_Å": {"Ag–Sn": 3.78, "Bi–Sn": 3.83, "Bi–Bi": 3.93}, "lowest_mixture_of_other_formulas": [{"formula": "Bi2Se3", "space_group": "R-3m", "share_of_atoms": 0.556, "formation_energy_eV_per_atom": -0.439, "structure_is_from": "the Materials Project"}, {"formula": "AgSnSe2", "space_group": "R-3m", "share_of_atoms": 0.444, "formation_energy_eV_per_atom": -0.357, "structure_is_from": "the Materials Project"}], "energy_above_that_mixture_meV_per_atom": 90}, "structure": {"cell": {"a": 4.003, "b": 17.381, "c": 13.986}, "sites": [["Ag", "4a", 0, 0.061, 0], ["Bi", "4a", 0, 0.3659, 0.1876], ["Bi", "4a", 0, 0.4243, 0.792], ["Sn", "4a", 0, 0.2635, 0.43], ["Se", "4a", 0, 0.0023, 0.665], ["Se", "4a", 0, 0.1094, 0.4337], ["Se", "4a", 0, 0.2168, 0.0573], ["Se", "4a", 0, 0.2362, 0.7651], ["Se", "4a", 0, 0.4305, 0.3746]], "relaxed_in": "r²SCAN+rVV10", "before_relaxation": {"source": "a calculated one from the Alexandria database", "space_group": "Cmc2_1", "cell": {"a": 4.082, "b": 17.422, "c": 14.414}, "sites": [["Ag", "4a", 0, 0.0619, 0], ["Bi", "4a", 0, 0.3612, 0.1908], ["Bi", "4a", 0, 0.4296, 0.7879], ["Sn", "4a", 0, 0.259, 0.4257], ["Se", "4a", 0, 0.0066, 0.6618], ["Se", "4a", 0, 0.1032, 0.4243], ["Se", "4a", 0, 0.2208, 0.051], ["Se", "4a", 0, 0.2421, 0.761], ["Se", "4a", 0, 0.4257, 0.3752]]}}, "notes_on_the_results": {"notes": ["Through its 5 Se, Ag shares edges with 2 Bi and 2 Sn, and corners with 2 Ag (Ag–Se–Ag 97°), 7 Bi and 1 Sn. Through its 6 Se, Bi1 shares faces with 1 Bi and 1 Sn, edges with 2 Bi, and corners with 5 Ag, 4 Bi (Bi–Se–Bi 131 to 136°) and 4 Sn. Through its 6 Se, Bi2 shares a face with 1 Bi, edges with 2 Ag, 2 Bi and 2 Sn, and corners with 2 Ag, 4 Bi (Bi–Se–Bi 131 to 136°) and 1 Sn. Through its 6 Se, Sn shares a face with 1 Bi, edges with 2 Ag, 2 Bi and 2 Sn, and corners with 1 Ag and 5 Bi.", "The formation energy is relative to fcc Ag, rhombohedral Bi, grey Sn and trigonal Se.", "No lower state came from starting with parallel spins.", "Its electrons could fill whole bands, but these overlap the next by at least 0.75 eV."], "on_the_method": {"known_error": "On compounds with a large volume per atom in our tests, it missed measured formation enthalpies by 0.06 eV per atom and volumes by 1.7% on average. Its competing phases and elements may have used any of our builds. Put on one zero, their energies agreed within 0.13 meV per atom in nine of ten, but about one magnetic run in fifty ended in another state."}}, "run_times": {"relaxation_and_ground_state": ["The learned potential PET-MAD, first guess at the structure, which DFT may not use (18 atoms): 12 s on 4 vCPUs (AMD EPYC).", "r²SCAN+rVV10 single point (18 atoms, 20 k-points, spin-polarised): 83 s on 4 vCPUs (Intel Xeon).", "r²SCAN+rVV10 single point, 4 runs (18 atoms): from 17 s (80 k-points, light settings) to 69 s (80 k-points, spin-polarised, light settings) on 16 vCPUs (Intel Xeon), summing to 2.8 min.", "r²SCAN+rVV10 relaxation (18 atoms, 96 k-points, 8 steps): 71 s on 16 vCPUs (Intel Xeon).", "r²SCAN+rVV10 single point with band energies (18 atoms, 120 k-points, bands at 122 k-points): 1.8 min on 16 vCPUs (Intel Xeon).", "r²SCAN+rVV10 single point with density of states (18 atoms, 81 k-points, 648-point k-mesh for the density of states): 88 s on 16 vCPUs (Intel Xeon).", "r²SCAN+rVV10+SOC single point with density of states (18 atoms, 81 k-points, 648-point k-mesh for the density of states): 1.8 min on 16 vCPUs (AMD EPYC).", "Together these used 2.5 vCPU-hours."]}}